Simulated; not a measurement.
{"formula": "HfTiInN", "space_group": "P-3m1", "property": "plasma frequency and Fermi velocity", "method": {"name": "r²SCAN", "program": "The DFT code and BoltzTraP2 26.3.1", "known_error": "In our tests on 28 metals, its plasma frequencies missed the measured ones by 13% in the median and were mostly too high, most of all in the magnets Fe and FeSn, at 1.7 and 2.6 times the measured."}, "notes": ["BoltzTraP2 interpolated the bands from 423 irreducible k-points. The sums over the Fermi surface are at 300 K, without spin–orbit coupling. The plasma frequency is Drude's, unscreened. All electrons are taken to have one mean free path λ, which isn't calculated. Correlations that make electrons heavier are left out."], "values": {"plasma_frequency_eV": 3.13, "rms_fermi_velocity_1e5_m_per_s": 3.69, "resistivity_times_mean_free_path_1e-16_ohm_m2": 21.4, "lowest_plasma_frequency_eV": 2.26, "highest_plasma_frequency_eV": 3.48, "resistivity_times_mean_free_path_along_best_axis_1e-16_ohm_m2": 17.2, "resistivity_times_mean_free_path_along_worst_axis_1e-16_ohm_m2": 42.1}, "structure": {"cell": {"a": 3.164, "c": 14.38}, "sites": [["Hf", "2d", "1/3", "2/3", 0.089], ["Ti", "2d", "1/3", "2/3", 0.4261], ["In", "2d", "1/3", "2/3", 0.7377], ["N", "1a", 0, 0, 0], ["N", "1b", 0, 0, 0.5]], "relaxed_in": "r²SCAN", "starting_structure": "a calculated one, made by putting other elements into a structure from the Materials Project or the Crystallography Open Database and relaxing it with the learned potential PET-OMat"}, "ground_state": {"method": "r²SCAN", "program": "dft", "energy_above_hull_meV_per_atom": 15, "magnetic_order": "none"}, "notes_on_the_results": {"notes": ["The plasma frequency is 3.48 eV in the ab plane and 2.26 along c, with a root mean square of 3.13. On their own k-mesh, these sums have 0.43 states per eV and atom at the Fermi level.", "The resistivity times λ is 17.2 × 10⁻¹⁶ Ω m² in the ab plane and 42.1 along c, with a harmonic mean of 21.4."]}, "run_times": {"this_property": ["r²SCAN single point with band energies (8 atoms, 441 k-points, bands at 100 k-points): 21 s on 4 vCPUs (AMD EPYC).", "r²SCAN single point with band energies, 4 runs (8 atoms, 441 k-points): from 8 s (bands at 181 k-points) to 14 s (bands at 423 k-points) on 16 vCPUs (AMD EPYC), summing to 47 s.", "BoltzTraP2, band interpolation and Boltzmann transport, 3 runs (8 atoms, 6 bands): from 4 s (100 irreducible k-points) to 6 s (423 irreducible k-points) on 4 vCPUs, summing to 14 s.", "Together these used 15 vCPU-minutes."]}}